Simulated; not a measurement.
{"formula": "CaRhCuSi2", "space_group": "I-4m2", "property": "orbital make-up of the electronic states", "method": {"name": "r²SCAN, with Löwdin's projections of the states", "program": "our DFT code", "known_error": "In our tests on 61 crystals, our DFT code and VASP agreed within 0.05 eV on a centre and 1 point on a share nine times in ten, but another choice of orbitals often changes a share by 10 to 60% of itself, and typically moves a centre by 0.1 eV, or by 0.3 for an early metal's d and 0.7 for a metal's p."}, "notes": ["Our DFT code projects the states on free atoms' orbitals, made orthogonal by Löwdin's method, and our own script averages over energy, so counts and shares are approximate.", "A shell's centre is the mean energy of the middle 80% of its filled states, over all its element's atoms, and its marks are the means around their 10% and 90% points. Its count includes its share of the bonds, so a formally empty shell has one too.", "Energies are from the Fermi level, and states are counted down to −12 eV, or −17 for Si 3p. A shell may have gaps between its marks, so its centre is a mean and needn't be a level. Weight in a distant band can pull a mark far out, and the centre too.", "Densities of states are of both spins, and are converged to about 5%, except beside narrow peaks and in dips. Those at the Fermi level are averaged over about 0.1 eV, so beside a steep edge they take in its tail.", "The rest of the states lies in shells that aren't named, such as most elements' outer s, or in no orbital, as between the atoms. Most metals' empty p shells aren't projected on, so their neighbours' counts and shares take in part of that weight.", "The empty d shell of Ca is projected on for the shares, and not for the counts.", "The d shell of Ca is wide enough to take in part of the neighbours' states, so its weight at the Fermi level can be too high."], "structure": {"cell": {"a": 4.057, "c": 9.932}, "sites": [["Ca", "2a", 0, 0, 0], ["Rh", "2c", 0, 0.5, 0.25], ["Cu", "2d", 0, 0.5, 0.75], ["Si", "4e", 0, 0, 0.3769]], "relaxed_in": "r²SCAN", "starting_structure": "a calculated one from the Alexandria database"}, "values": {"filled_shells": {"Rh 4d": {"electrons_per_atom": 8.5, "centre_eV": -3.12, "lower_mark_eV": -5.3, "upper_mark_eV": -1.1}, "Cu 3d": {"electrons_per_atom": 9.7, "centre_eV": -3.77, "lower_mark_eV": -4.8, "upper_mark_eV": -2.7}, "Si 3p": {"electrons_per_atom": 3.2, "centre_eV": -3.49, "lower_mark_eV": -6.4, "upper_mark_eV": -0.7}}, "states_at_the_fermi_level_per_eV_per_atom": 0.49, "mean_states_per_eV_per_atom_in_ranges_from_the_fermi_level": {"−1.5 to 0 eV": 0.5, "−0.3 to 0 eV": 0.45, "0 to 0.3 eV": 0.5, "0 to 1.5 eV": 0.37}, "shares_at_the_fermi_level_percent": {"Si 3p": 35, "Rh 4d": 30, "Ca 3d": 15, "Cu 3d": 7, "the rest": 13}, "states_at_the_fermi_level_per_eV_per_atom_of_its_element": {"Ca 3d": 0.37, "Rh 4d": 0.73, "Cu 3d": 0.17, "Si 3p": 0.43}}, "ground_state": {"method": "r²SCAN", "program": "our DFT code", "energy_above_hull_meV_per_atom": 68, "magnetic_order": "none"}, "notes_on_the_results": {"notes": ["Within 1.5 eV of the Fermi level the density of states, per eV and atom and averaged over about 0.1 eV, is highest (0.65) at −0.80 eV. It stays above half of that from −1.43 to +0.83 eV. Within 1.5 eV of the Fermi level it is lowest (0.23) at the upper end of that range."]}, "run_times": {"this_property": ["Our DFT code, r²SCAN single point with density of states, 2 runs (5 atoms, 10×10×10 k-mesh, 18×18×18 k-mesh for the density of states): 48 to 50 s each on 4 vCPUs (AMD EPYC).", "Of these, the runs added for the analysis of the shells (methods run: r²SCAN) used 3.2 vCPU-minutes.", "Of these, the runs added for the analysis of the Fermi level (methods run: r²SCAN) used 3.3 vCPU-minutes.", "A calculation may also rest on runs that weren't added for it."]}}